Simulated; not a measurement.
{"formula": "Na2Ta4O11", "space_group": "R-3c", "property": "a U for most anions' p and metals' d shells, and the gap", "method": {"name": "ACBN0, starting from the crystal as relaxed in r²SCAN", "program": "Octopus 16.4; Quantum ESPRESSO 7.5", "run_in": "PBEsol+U by ACBN0", "as_run": ["Octopus calculated a U, less its J, for each shell below, from its own orbitals and occupations by ACBN0, self-consistently in PBEsol, without spin or spin–orbit coupling and with no atom moved."], "by_quantity": ["band gap: PBEsol with ACBN0's U's"], "in_general": "ACBN0 gives most anions' p shells and most metals' filled or filling d shells a U, from their Hartree–Fock energy, self-consistently in PBEsol without spin–orbit coupling. Its orbitals aren't orthogonalised, which can change gaps by 1 eV. A magnet starts from its ground state's order, and its orbitals' states aren't searched. On 67 crystals, four magnetic, our tests missed measured gaps by 0.5 eV on average, and by up to 2.4. Octopus calculates the U's and the bands, and Quantum ESPRESSO checks the gap with the same U's. Our own scripts read the gaps from them."}, "notes": ["Octopus calculated a U, less its J, for each shell below, from its own orbitals and occupations by ACBN0, self-consistently in PBEsol, without spin or spin–orbit coupling and with no atom moved.", "The band edges were sought on the k-mesh, and at the ground state's own edges and nearest valleys."], "values": {"band_gap_by_ACBN0_in_eV": 5.15, "mean_U_of_the_most_electronegative_anion's_p_shell_by_ACBN0_in_eV": 8.5}, "structure": {"cell": {"a": 6.212, "c": 36.685}, "sites": [["Na", "12c", 0, 0, 0.1655], ["Ta", "6b", 0, 0, 0], ["Ta", "18e", 0.3633, 0, 0.25], ["O", "12c", 0, 0, 0.0939], ["O", "18e", 0.752, 0, 0.25], ["O", "36f", 0.0319, 0.2775, 0.5307]], "relaxed_in": "r²SCAN", "starting_structure": "a measured one from the Crystallography Open Database"}, "notes_on_the_results": {"notes": ["Hubbard U: Ta1 5d 0.86, Ta2 5d 0.92, O1 2p 8.61, O2 2p 8.59 and O3 2p 8.46 eV. No other shell gets one. A state counts towards a U by its share on that shell, so the U is smaller, often by half, where the shell's band mixes with another.", "Band gap: those U's give 5.15 eV (Quantum ESPRESSO, which checks it, gives 5.16 eV). It is indirect, and the least direct one is 5.35 eV. In plain PBEsol, on the same structure, the gap is 3.55 eV."]}, "run_times": {"this_calculation": ["Octopus, PBEsol ACBN0 self-consistent DFT+U ground state with a second run without U (34 atoms, 32 k-points, 38×76×38 real-space grid): 5.0 h on 32 vCPUs (Intel Xeon)."]}}